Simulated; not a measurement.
{"formula": "La2Y3In", "space_group": "Cmmm", "property": "magnetic ground state among collinear orders", "method": {"name": "r²SCAN", "program": "dft", "known_error": "On metals with no moment on V to Ni or in an f shell in our tests, it told rightly whether a magnet has a net moment or is an antiferromagnet in 4 of 7, gave moments to 7 of 18 that have no magnetic order, and made weak magnets' moments several times too large. Its competing phases and elements may have used any of our builds. Put on one zero, their energies agreed within 0.13 meV per atom in nine of ten, but about one magnetic run in fifty ended in another state."}, "structure": {"cell": {"a": 5.486, "b": 18.215, "c": 3.937}, "sites": [["La", "4i", 0, 0.3153, 0], ["Y", "2c", 0.5, 0, 0.5], ["Y", "4j", 0, 0.1376, 0.5], ["In", "2a", 0, 0, 0]], "relaxed_in": "r²SCAN", "starting_structure": "a calculated one from the Alexandria database"}, "values": {"magnetic_order": "none", "kind_of_order_is_decided_in_this_method": true, "net_moment_μB_per_formula_unit": 0.0}, "ground_state": {"method": "r²SCAN", "program": "dft", "energy_above_hull_meV_per_atom": 78}, "notes_on_the_results": {"notes": ["No lower state came from starting with parallel or opposed spins. The first, coarse run had moments, which died in the relaxation."]}}